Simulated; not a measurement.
{"material": "amorphous SiO₂/largely crystalline HfO₂ with an oxide layer of 75% Be and 25% Ga", "family": "dipole layers between amorphous silica and largely crystalline hafnia", "design": {"dopant": "Ga", "codopant": "Be", "share": 75}, "added_cations_1e14_per_cm2": {"Be": 5.44, "Ga": 1.81}, "method": "Learned potentials made this structure. NEP89 quenched the two films, and PET-MAD relaxed them, and then, with every mass set to 25 u, melted the middle of the stack at 5000 K, held it at 3200 K for 4.5 ps, cooled it to 1400 K in 9 ps and then to 100 K, and relaxed it. r²SCAN at 500 eV (PAW, Γ point, dipole correction) then relaxed it for up to 12 steps, towards 0.12 eV/Å. Atoms tagged 0 stayed where the potentials put them, and those tagged 2 moved as one body. The undoped stacks' and crystalline oxides' values were calculated beforehand in the DFT code, with the same PAW files. A threshold shift is the vacuum step of a blank, which is the same stack with a layer of HfO₂, less this stack's.", "check_against_measurements": "This method missed its check: for six elements, differences between mean shifts were 0.32 V off, where 0.25 was allowed and predicting no change gives 0.44. That supports a large change's direction, and not its size. The other quantities are unchecked. No measured shift was compared for Be. No measured shift was compared for Ga.", "limits": "There is no silicon channel, gate metal or fixed charge, and the layer was put at the interface by hand. The potentials have no explicit long-range electrostatics. PET-MAD's energies favour large dipoles more than r²SCAN's do, so it probably exaggerates differences between layers. The slab's free faces can set its gap. The melt's height is fixed by an assumed volume for each oxide, which the added thickness mostly repeats.", "note": "This is one small glass. Its step scatters from glass to glass by 0.6 to 1.2 V, depending on the layer, so only the mean of many is a prediction. A state's shares are as the DFT code divides it among the atoms, and another division would give other shares.", "zero_of_the_shifts": "The blank only adds HfO₂ to HfO₂, which should shift nothing, yet its vacuum step lies 0.26 ± 0.05 V from that of the stack with no layer, for an unknown cause. So the zero of these shifts is unsure by about that much, and those from the blank were mostly more negative than the measured ones.", "threshold_shift_of_all_cells_V": {"mean": 0.144, "standard_error": 0.078, "cells": 127, "mean_from_the_stack_with_no_layer": 0.412}, "r2SCAN": {"vacuum_step_hafnia_less_silica_eV": -1.301, "slab_gap_eV": 4.198, "highest_filled_state_shares": {"O": 0.93, "Si": 0.01, "Hf": 0.05, "Be": 0.02, "Ga": 0.0}, "lowest_empty_state_shares": {"O": 0.4, "Si": 0.0, "Hf": 0.6, "Be": 0.0, "Ga": 0.0}, "threshold_shift_V": 0.13, "largest_force_left_eV_per_angstrom": 0.107, "dopants": {"Be": {"effective_coordination_number": 3.23, "oxygen_bond_angstrom": 1.602, "share_of_its_oxygens_on_Si": 0.53, "share_of_its_oxygens_on_Hf": 0.58}, "Ga": {"effective_coordination_number": 4.19, "oxygen_bond_angstrom": 1.875, "share_of_its_oxygens_on_Si": 0.88, "share_of_its_oxygens_on_Hf": 0.38}}, "Si_O_Si_bridges": 40, "oxygens_on_one_Si": 16, "O_O_bonds": 0}, "structure_from_the_learned_potentials": {"cell_angstrom": [10.5, 10.5, 28.0], "elements": "O O O O O Si Si O O O O O O O Si O O Si O O O Si Si Si Si O O Si O O O Si O Si O O O O O O O Si O O O Si O Si O O Si Si O O Si O Si O O Si Si O O O Si O Si O O Si O Si Hf Hf Hf Hf Hf O O O O Hf O O Hf O Hf Hf Hf O O O O Hf O Hf O O O O O O O O O O O O O O O Hf Hf O Hf O Hf O O O Hf O Hf O O O O Hf O Hf O Hf Hf Hf O O O O O O O O O Hf O O O O O Be Be Be Ga O Be O O Be O Be Ga", "tags": "11101111001111100001111010001011000001101101100001000001001011000110000121212121212221212211122211122221221121121221221211112211111121221221221111111111111111111", "positions_angstrom": [[8.956, 9.56, 13.991], [2.614, 9.827, 10.676], [2.268, 4.858, 10.213], [6.349, 4.383, 5.957], [6.898, 9.124, 9.279], [2.29, 9.822, 12.23], [2.509, 4.835, 11.788], [4.905, 7.426, 11.619], [3.03, 7.819, 6.309], [0.044, 4.913, 8.688], [10.45, 0.467, 9.983], [8.118, 3.736, 13.513], [8.062, 0.41, 10.873], [6.858, 5.82, 12.459], [0.079, 9.666, 14.061], [4.617, 9.996, 6.478], [5.6, 1.878, 5.963], [1.66, 4.864, 8.744], [2.139, 3.711, 7.712], [1.915, 6.222, 12.483], [7.429, 8.376, 11.782], [7.145, 4.94, 13.854], [2.584, 9.832, 9.081], [7.954, 4.515, 6.221], [6.421, 6.995, 11.433], [3.749, 8.804, 8.658], [10.024, 2.492, 7.643], [2.183, 3.877, 6.091], [4.009, 2.194, 10.401], [4.959, 3.397, 8.037], [2.2, 3.285, 12.13], [10.359, 4.672, 15.128], [3.728, 3.622, 5.661], [8.817, 10.15, 6.357], [9.662, 0.844, 5.626], [1.021, 2.878, 5.495], [1.15, 9.013, 8.656], [5.749, 4.109, 14.265], [6.66, 6.681, 9.824], [2.187, 6.271, 8.149], [9.918, 5.613, 13.874], [3.371, 2.162, 11.911], [5.723, 0.973, 8.436], [9.33, 8.619, 10.123], [2.664, 0.882, 12.649], [6.803, 7.678, 8.508], [1.872, 5.429, 5.682], [10.202, 9.527, 9.14], [5.679, 7.827, 7.339], [3.191, 8.83, 13.109], [5.149, 3.364, 6.409], [10.038, 2.383, 6.015], [9.385, 9.998, 7.859], [8.171, 4.303, 7.837], [5.798, 0.552, 6.854], [3.071, 0.841, 8.519], [9.48, 3.697, 8.585], [8.848, 3.365, 5.475], [9.751, 1.899, 12.278], [4.233, 8.568, 7.144], [7.909, 9.344, 10.519], [9.147, 2.866, 9.95], [7.244, 10.468, 6.474], [8.555, 5.945, 5.705], [9.135, 7.288, 6.424], [4.029, 5.049, 12.338], [4.393, 1.891, 8.836], [8.223, 7.359, 7.783], [0.26, 7.228, 6.602], [1.817, 6.752, 6.637], [8.934, 8.699, 5.623], [9.39, 1.449, 10.798], [1.016, 1.352, 22.089], [5.196, 4.954, 18.351], [3.61, 3.102, 21.004], [7.628, 10.118, 16.708], [8.859, 6.602, 20.98], [1.758, 4.587, 17.846], [2.494, 4.85, 20.708], [3.72, 7.009, 14.811], [7.739, 4.853, 20.696], [2.659, 6.455, 16.807], [4.981, 3.106, 22.477], [7.423, 10.096, 22.514], [6.275, 1.35, 22.1], [6.273, 6.809, 18.311], [3.611, 6.604, 21.001], [2.815, 3.036, 16.923], [8.857, 10.102, 20.98], [2.168, 3.099, 22.525], [3.989, 4.908, 16.747], [0.836, 0.508, 14.758], [8.69, 8.292, 16.903], [6.276, 4.852, 22.097], [10.226, 3.101, 22.456], [1.02, 4.849, 22.091], [0.968, 6.994, 17.788], [8.984, 10.137, 18.825], [3.918, 0.296, 14.862], [5.02, 1.358, 20.518], [5.021, 8.352, 20.517], [7.424, 6.602, 22.511], [2.166, 6.602, 22.517], [3.775, 9.974, 18.97], [7.74, 8.351, 20.693], [10.268, 1.355, 20.499], [9.55, 5.014, 16.528], [9.491, 3.096, 18.843], [10.268, 8.356, 20.501], [1.018, 9.959, 18.121], [3.369, 8.551, 16.932], [6.277, 8.349, 22.095], [7.764, 6.258, 16.987], [7.424, 3.103, 22.513], [1.02, 8.353, 22.088], [6.94, 4.545, 17.614], [3.609, 10.105, 21.0], [4.98, 10.105, 22.472], [5.066, 2.466, 16.797], [2.165, 10.102, 22.521], [10.164, 8.392, 18.316], [9.109, 6.489, 18.811], [4.796, 1.259, 18.413], [10.288, 3.084, 14.723], [10.227, 6.603, 22.455], [4.98, 6.603, 22.477], [3.049, 1.045, 17.435], [5.007, 8.398, 18.274], [5.983, 8.653, 16.493], [4.613, 8.9, 14.988], [0.722, 9.595, 12.537], [10.413, 4.862, 18.396], [8.857, 3.102, 20.981], [10.264, 1.221, 18.279], [2.492, 1.354, 20.706], [10.268, 4.85, 20.503], [3.984, 3.168, 18.907], [2.495, 8.355, 20.707], [5.018, 4.856, 20.518], [0.868, 2.259, 16.932], [10.224, 10.108, 22.454], [7.739, 1.351, 20.702], [3.786, 6.646, 18.728], [5.192, 1.954, 14.908], [1.386, 5.414, 15.342], [7.376, 5.986, 15.073], [6.657, 0.743, 15.366], [9.266, 0.92, 16.534], [0.705, 8.314, 14.77], [2.495, 1.067, 14.553], [2.574, 10.037, 17.79], [9.348, 2.885, 13.363], [0.854, 6.719, 13.971], [6.198, 8.872, 13.906], [0.026, 1.698, 15.645], [6.286, 10.422, 18.205], [2.975, 2.526, 15.004], [7.607, 8.997, 13.415], [4.67, 2.479, 12.821], [4.849, 3.998, 13.073], [3.754, 6.989, 12.939]]}, "structure_after_r2SCAN": {"cell_angstrom": [10.5, 10.5, 28.0], "elements": "O O O O O Si Si O O O O O O O Si O O Si O O O Si Si Si Si O O Si O O O Si O Si O O O O O O O Si O O O Si O Si O O Si Si O O Si O Si O O Si Si O O O Si O Si O O Si O Si Hf Hf Hf Hf Hf O O O O Hf O O Hf O Hf Hf Hf O O O O Hf O Hf O O O O O O O O O O O O O O O Hf Hf O Hf O Hf O O O Hf O Hf O O O O Hf O Hf O Hf Hf Hf O O O O O O O O O Hf O O O O O Be Be Be Ga O Be O O Be O Be Ga", "tags": "11101111001111100001111010001011000001101101100001000001001011000110000121212121212221212211122211122221221121121221221211112211111121221221221111111111111111111", "positions_angstrom": [[9.022, 9.569, 13.934], [2.652, 9.877, 10.636], [2.299, 4.823, 10.193], [6.349, 4.383, 5.957], [6.897, 9.125, 9.274], [2.336, 9.838, 12.185], [2.565, 4.837, 11.762], [4.95, 7.443, 11.578], [3.03, 7.819, 6.309], [0.044, 4.913, 8.688], [10.455, 0.469, 9.963], [8.179, 3.723, 13.443], [8.077, 0.4, 10.865], [6.913, 5.807, 12.402], [0.146, 9.68, 13.998], [4.617, 9.996, 6.478], [5.6, 1.878, 5.963], [1.66, 4.864, 8.744], [2.139, 3.711, 7.712], [1.978, 6.241, 12.42], [7.47, 8.356, 11.754], [7.215, 4.932, 13.791], [2.584, 9.848, 9.048], [7.954, 4.515, 6.221], [6.459, 6.991, 11.405], [3.749, 8.804, 8.658], [10.024, 2.492, 7.643], [2.183, 3.877, 6.091], [3.987, 2.203, 10.358], [4.959, 3.397, 8.037], [2.247, 3.297, 12.14], [10.464, 4.676, 15.028], [3.728, 3.622, 5.661], [8.817, 10.15, 6.357], [9.662, 0.844, 5.626], [1.021, 2.878, 5.495], [1.15, 9.013, 8.656], [5.819, 4.109, 14.193], [6.676, 6.665, 9.799], [2.187, 6.271, 8.149], [9.996, 5.6, 13.772], [3.408, 2.174, 11.884], [5.723, 0.973, 8.436], [9.336, 8.608, 10.11], [2.72, 0.889, 12.624], [6.803, 7.678, 8.508], [1.872, 5.429, 5.682], [10.202, 9.527, 9.14], [5.679, 7.827, 7.339], [3.235, 8.84, 13.056], [5.149, 3.364, 6.409], [10.038, 2.383, 6.015], [9.385, 9.998, 7.859], [8.171, 4.303, 7.837], [5.798, 0.552, 6.854], [3.069, 0.85, 8.462], [9.48, 3.697, 8.585], [8.848, 3.365, 5.475], [9.797, 1.874, 12.254], [4.233, 8.568, 7.144], [7.92, 9.339, 10.503], [9.14, 2.861, 9.944], [7.244, 10.468, 6.474], [8.555, 5.945, 5.705], [9.135, 7.288, 6.424], [4.092, 5.05, 12.285], [4.387, 1.895, 8.811], [8.223, 7.359, 7.783], [0.26, 7.228, 6.602], [1.817, 6.752, 6.637], [8.934, 8.699, 5.623], [9.4, 1.444, 10.781], [1.183, 1.353, 21.977], [5.327, 4.951, 18.241], [3.778, 3.103, 20.892], [7.754, 10.118, 16.607], [9.026, 6.603, 20.869], [1.884, 4.595, 17.738], [2.661, 4.852, 20.596], [3.802, 7.014, 14.744], [7.906, 4.854, 20.584], [2.782, 6.447, 16.703], [5.148, 3.107, 22.366], [7.59, 10.098, 22.402], [6.442, 1.352, 21.988], [6.397, 6.807, 18.2], [3.778, 6.605, 20.889], [2.944, 3.037, 16.816], [9.024, 10.103, 20.868], [2.335, 3.101, 22.413], [4.115, 4.906, 16.642], [0.931, 0.506, 14.682], [8.813, 8.293, 16.803], [6.443, 4.853, 21.986], [10.393, 3.103, 22.344], [1.187, 4.851, 21.979], [1.087, 6.997, 17.658], [9.127, 10.138, 18.714], [4.043, 0.311, 14.765], [5.188, 1.359, 20.407], [5.188, 8.353, 20.405], [7.592, 6.603, 22.4], [2.333, 6.604, 22.406], [3.916, 9.983, 18.864], [7.907, 8.352, 20.581], [10.435, 1.356, 20.387], [9.668, 5.022, 16.429], [9.625, 3.095, 18.739], [10.436, 8.357, 20.389], [1.156, 9.962, 18.018], [3.477, 8.572, 16.844], [6.444, 8.351, 21.984], [7.891, 6.267, 16.9], [7.591, 3.104, 22.402], [1.187, 8.354, 21.976], [7.078, 4.54, 17.521], [3.776, 10.106, 20.888], [5.147, 10.106, 22.36], [5.178, 2.465, 16.681], [2.332, 10.104, 22.41], [10.3, 8.393, 18.206], [9.245, 6.492, 18.704], [4.931, 1.265, 18.297], [10.372, 3.088, 14.639], [10.394, 6.604, 22.343], [5.147, 6.605, 22.365], [3.178, 1.04, 17.319], [5.127, 8.396, 18.175], [6.09, 8.67, 16.41], [4.693, 8.915, 14.922], [0.768, 9.599, 12.467], [10.543, 4.858, 18.288], [9.024, 3.104, 20.869], [10.396, 1.221, 18.165], [2.66, 1.356, 20.594], [10.435, 4.852, 20.391], [4.124, 3.171, 18.796], [2.662, 8.357, 20.596], [5.186, 4.858, 20.406], [0.989, 2.265, 16.829], [10.391, 10.109, 22.342], [7.906, 1.353, 20.591], [3.92, 6.646, 18.618], [5.335, 1.955, 14.804], [1.481, 5.426, 15.228], [7.468, 5.985, 14.992], [6.797, 0.756, 15.26], [9.39, 0.925, 16.426], [0.763, 8.324, 14.703], [2.614, 1.08, 14.475], [2.714, 10.039, 17.684], [9.41, 2.875, 13.324], [0.9, 6.742, 13.885], [6.268, 8.867, 13.841], [0.137, 1.703, 15.551], [6.435, 10.452, 18.104], [3.087, 2.539, 14.903], [7.678, 8.998, 13.371], [4.75, 2.478, 12.731], [4.928, 3.994, 12.994], [3.801, 6.995, 12.883]]}, "run_times": ["melt and quench of 2 cells with the learned potential PET-MAD, 64 runs (161 atoms): 1,880 to 5,848 s each on 4 vCPUs (AMD EPYC, Intel Xeon).", "r²SCAN relaxation, 127 runs (161 atoms): 128 to 845 s each on 16 vCPUs (AMD EPYC, Intel Xeon).", "HSE06 single point, 4 runs (161 atoms): 317 to 617 s each on 16 vCPUs (AMD EPYC)."]}